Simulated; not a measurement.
{"formula": "Ta2Se", "space_group": "P4/nmm", "property": "phonon-limited electrical resistivity", "method": {"name": "Harmonic phonons and their coupling to the electrons by linear response in PBEsol, with spin–orbit coupling, and then the Boltzmann equation, whose result our own script scales to the converged plasma energy", "program": "dft", "known_error": "In our tests on 16 heavy metals it gave 0.6 to 1.3 times the measured resistivities, and typically 0.85 times."}, "notes": ["The mesh of phonons stands for a supercell 17 Å wide. The electrons' smearing of 0.4 eV, with which the phonons were calculated, can hide a weak charge-density wave. For the sums over the Fermi surface, the phonons and their coupling were interpolated onto a much denser mesh.", "The resistivity that is given without an axis is the inverse of the conductivity's mean over directions, the mean free path is a mean too, and the plasma energy a root mean square.", "In our tests on 19 superconductors, which were without spin–orbit coupling, λ in PBEsol missed the value inferred from experiment by a factor of 1.4 on average.", "It's in PBEsol since the DFT code's linear response in r²SCAN doesn't take spin–orbit coupling."], "caution": "Some of these results are doubtful; see the notes after them.", "structure": {"origin_choice": 2, "cell": {"a": 3.367, "c": 9.983}, "sites": [["Ta", "2c", 0.25, 0.25, 0.0763], ["Ta", "2c", 0.25, 0.25, 0.7605], ["Se", "2c", 0.25, 0.25, 0.3606]], "relaxed_in": "r²SCAN+rVV10", "starting_structure": "a measured one from the Crystallography Open Database"}, "values": {"resistivity_300K_microohm_cm": 140, "resistivity_by_axis_300K_microohm_cm": {"a": 120, "c": 190}, "resistivity_rise_300K_percent_per_K": 0.35, "resistivity_77K_microohm_cm": 25, "resistivity_of_8nm_wire_along_best_of_three_axes_300K_microohm_cm": 160, "current_weighted_mean_free_path_300K_nm": 3.3, "drude_lifetime_300K_fs": 6.9, "electronic_thermal_conductivity_by_wiedemann_franz_300K_W_per_m_K": 5.3, "plasma_energy_eV": 2.3, "plasma_energy_by_axis_eV": {"a": 2.4, "c": 1.9}, "root_mean_square_fermi_speed_1e6_m_per_s": 0.22, "states_of_both_spins_at_fermi_level_per_eV_per_atom": 0.76, "electron_phonon_coupling_lambda": 0.7, "transport_electron_phonon_coupling": 0.68, "phonon_energy_below_which_half_of_the_transport_coupling_lies_meV": 13, "phonon_energy_below_which_half_of_the_resistivity_at_77K_lies_meV": 12}, "measured": ["Measured: electron–phonon coupling constant 0.61 (layered tetragonal, tP6, ceramic, by McMillan's formula, heat capacity with McMillan equation)."], "ground_state": {"method": "r²SCAN+rVV10", "program": "dft", "energy_above_hull_meV_per_atom": 0, "magnetic_order": "none"}, "notes_on_the_results": {"notes": ["The values aren't for the structure given, but for the one to which it relaxes again in PBEsol without dispersion forces or spin–orbit coupling, where its volume is 2.0% smaller.", "The density of states is averaged over much less than 0.1 eV, and a mean over that range differs from it.", "In μΩ cm, the resistivity is 1207 times the transport coupling, λ_tr, over the square of the plasma energy in eV, times 0.97 for how fully 300 K excites the phonons, and times 0.89 for the rest: the current favours the states that scatter least, and the bands change within kT of the Fermi level. The rise with temperature and the value at 77 K are by Ziman's formula, which at 77 K lay 10 to 80% above the full Boltzmann equation in our tests.", "The wire is a square one along a, the best of three directions at right angles, whose walls scatter every electron diffusely. Wires in other directions may differ: in our two tests on cubic metals, they gave up to 7% more in NiAl, and about twice as much in ReO₃.", "The mean free path isn't scaled to the converged plasma energy, and its convergence with the mesh for the Fermi surface wasn't checked. With an eighth of the points on the mesh for the Fermi surface, the resistivity comes out within 1%, and changes by up to 7% along single directions, and the wire's differs by 18%. That is usually mostly the coarser mesh's own error, and no error bar. The full mesh's density of states is within 3% of the converged one. There were 2 runs, in which the phonons' mesh, the k-points and the Fermi surface's mesh stood for supercells of the following widths. At 13, 27 and 81 Å, the softest phonons depended much on their interpolation, and λ was 0.69. The run at 17, 35 and 104 Å gave this result. At q = (0, 0, 0.5) and q = (0.5, 0.5, 0.5) in the reciprocal axes of the cell that is given, where a distortion would double the primitive cell, the phonons are merely interpolated, so an instability there could be missed.", "The Fermi level lies on a narrow peak, where the density of states is 30% above its mean over about 0.2 eV either way. The smeared phonons don't feel that peak, and scattering would wash it out, so λ may be too high.", "The remaining notes are on the crystal's structure and ground state.", "Learned potentials relaxed some other structures of this formula and put them higher, and DFT didn't calculate them, so one may still be lower."]}, "run_times": {"this_property": ["PBEsol single point (6 atoms, 100 k-points): 5 s on 4 vCPUs (AMD EPYC).", "PBEsol relaxation, 2 runs (6 atoms): 13 s (324 k-points, 8 steps) and 14 s (768 k-points, 6 steps) on 4 vCPUs (AMD EPYC).", "PBEsol+SOC DFPT electron–phonon coupling with its ground state, Boltzmann resistivity and Eliashberg equations, 2 runs (6 atoms): 59 min (128 k-points, 16-point q-mesh, 3,456-point fine k- and q-mesh) and 6.0 h (288 k-points, 36-point q-mesh, 7,776-point fine k- and q-mesh) on 60 vCPUs (Intel Xeon).", "Together these used 422 vCPU-hours."]}}